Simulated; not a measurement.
{"molecule": "IrHCl2", "what": "The cross section and rate for the ionisation of dichlorohydridoiridium by electrons, with its polarisability, in the gas", "formula": "HCl2Ir", "about": "Each species is calculated as one molecule in vacuum, in its lowest form found. Molecules are chosen to fill series, and some have never been made.", "series": ["The ions of MHCl2, in the gas", "The ions of IrCl2X, in the gas", "The ions of IrHₙCl2, in the gas", "The ions of IrH₃₋ₙClₙ, in the gas", "The ions of IrHClₙ, in the gas"], "method": {"structure": "The lowest form found of the neutral, a triplet, from starts that the learned potential OrbMol-v2 proposed. It was relaxed in ωB97X-D3(BJ), in PySCF.", "cross_section": "The binary-encounter-Bethe (BEB) model of Kim and Rudd (Phys. Rev. A 50, 3954), a formula with no fitted constant, on the binding and kinetic energies of Hartree–Fock orbitals from PySCF 2.15.1. Those are in def2-TZVP. The level with the largest share (68%) of the orbital that ωB97X-D3(BJ)'s ion lacks is moved to ωB97M-V's vertical ionisation energy, as is any that lies above that, and the others keep Hartree–Fock's energies, which are often too deep. The rates depend strongly on those levels, so they're rougher than the peak. It's the total over all the ions that a collision gives, but leaves out excitation followed by autoionisation. Orbitals of like energies are listed together. Atoms beyond Ne have that basis uncontracted, and SBKJC core potentials, after Huo and Kim (Chem. Phys. Lett. 319, 576). Ionisation from those cores is left out.", "on_G₀W₀'s_levels": "The same sum, on ωB97X-D3(BJ)'s orbitals in that basis, with their binding energies from PySCF's G₀W₀ (density-fitted, by analytic continuation), and with no level moved. Each estimates a band of the photoelectron spectrum, without spin–orbit coupling, though beyond about 20 eV a real band often breaks up into satellites. Levels that DFT puts deeper than 40 eV only keep DFT's energies, and are marked so. A level's make-up is Löwdin's, in the free atoms' orbitals. Each spin has levels of its own, which only roughly stand for the ion's multiplets.", "dipole_and_polarisability": "ωB97M-V without its VV10 term, in PySCF, with all electrons in x2c-TZVPPall and diffuse functions. The polarisability is the electronic part alone, from the dipole in small static fields."}, "checks_against_measurements": ["On 1 measured peak cross section of a transition metal's compound, BEB on Hartree–Fock's levels is off by 0.30 Å² (2.0%), but that is too few to judge. BEB on G₀W₀'s levels is off by 9.7%.", "The rates, and the cross sections away from the peak, aren't checked.", "On 23 measured first photoelectron bands of transition metals' compounds (mostly closed shells), G₀W₀ is off by a mean of 0.25 eV (2.6%) and at most 0.7 eV, which passes the limit of 5% that was set beforehand. Their deeper levels aren't checked.", "On 16 measured polarisabilities (of hydrides, halides, three metallocenes and OsO4), ωB97M-V is off by a mean of 0.31 Å³ (3.6%), which passes the limit of 6% that was set beforehand, as do its trends. It had no case like this one, so this counts as unchecked."], "vertical_ionisation_energy_eV": {"ωB97M-V": 9.8, "PBE0-D3(BJ)": 9.59, "r²SCAN-D4": 9.48, "B2GP-PLYP-D3(BJ)": 9.66, "CCSD(T)": 9.77}, "Hartree–Fock_orbitals_[binding_eV,kinetic_eV,electrons]": [[10.8, 42.8, 1, "moved to the ionisation energy"], [11.4, 38.4, 2], [12.2, 40.9, 1], [12.7, 23.2, 2], [13.0, 35.0, 1], [13.2, 23.5, 1], [13.3, 26.8, 3], [14.1, 40.4, 1], [14.5, 31.6, 1], [14.6, 59.3, 1], [15.8, 30.9, 1], [16.2, 42.1, 1], [16.4, 31.1, 1], [16.8, 43.5, 1], [16.9, 49.0, 1], [17.2, 40.3, 1], [29.2, 16.0, 2], [29.9, 15.5, 2], [67.2, 60.6, 3], [71.2, 60.0, 3], [115.2, 46.1, 1], [118.1, 45.5, 1]], "BEB_cross_section_Å²": {"10 eV": 0.0108, "12 eV": 0.177, "15 eV": 1.28, "20 eV": 3.97, "30 eV": 7.67, "50 eV": 10.7, "70 eV": 11.3, "100 eV": 11.0, "200 eV": 8.79, "500 eV": 5.18, "1000 eV": 3.15}, "its_peak": {"eV": 74, "Å²": 11.3}, "BEB_rate_coefficient_for_Maxwellian_electrons_m³_per_s": {"kT = 2 eV": {"value": 1.8e-16, "with_the_methods'_highest_and_lowest_ionisation_energies": [1.8e-16, 2e-16]}, "kT = 3 eV": {"value": 1.8e-15, "with_the_methods'_highest_and_lowest_ionisation_energies": [1.8e-15, 1.9e-15]}, "kT = 5 eV": {"value": 1.3e-14, "with_the_methods'_highest_and_lowest_ionisation_energies": [1.3e-14, 1.4e-14]}, "kT = 10 eV": {"value": 7.5e-14, "with_the_methods'_highest_and_lowest_ionisation_energies": [7.5e-14, 7.6e-14]}}, "on_G₀W₀'s_levels": {"G₀W₀_levels_[binding_eV,kinetic_eV,electrons,make-up]": [[9.5, 46.9, 1, "70% Ir 5d"], [10.1, 47.1, 1, "56% Cl 3p, 44% Ir 5d"], [10.2, 56.0, 1, "95% Ir 5d"], [10.3, 45.4, 1, "51% Cl 3p, 45% Ir 5d"], [10.4, 46.7, 1, "64% Ir 5d"], [11.1, 57.5, 1, "97% Ir 5d"], [12.0, 23.3, 2, "95% Cl 3p"], [12.7, 23.9, 2, "96% Cl 3p"], [12.8, 26.5, 3, "90% Cl 3p"], [13.1, 28.9, 1, "69% Cl 3p, 29% Ir 5d"], [14.0, 38.2, 1, "56% Ir 5d, 44% Cl 3p"], [14.4, 31.1, 1, "47% H 1s, 37% Ir 5d"], [14.5, 36.9, 2, "51% Ir 5d, 21% Cl 3p"], [15.2, 31.8, 1, "62% Cl 3p, 27% Ir 5d"], [15.7, 33.2, 1, "59% Cl 3p, 30% Ir 5d"], [24.9, 16.2, 2, "99% Cl 3s"], [25.6, 15.8, 2, "83% Cl 3s"], [60.6, 60.8, 3, "99% Ir 5p", "DFT's"], [61.6, 60.7, 2, "100% Ir 5p", "DFT's"], [63.0, 60.5, 1, "99% Ir 5p", "DFT's"], [104.6, 46.8, 2, "98% Ir 5s", "DFT's"]], "BEB_cross_section_Å²": {"10 eV": 0.0316, "12 eV": 0.533, "15 eV": 2.29, "20 eV": 5.63, "30 eV": 9.83, "50 eV": 13.0, "70 eV": 13.5, "100 eV": 13.0, "200 eV": 10.2, "500 eV": 5.95, "1000 eV": 3.59}, "its_peak": {"eV": 70, "Å²": 13.5}, "BEB_rate_coefficient_for_Maxwellian_electrons_m³_per_s": {"kT = 2 eV": 3.5e-16, "kT = 3 eV": 3e-15, "kT = 5 eV": 2e-14, "kT = 10 eV": 1e-13}, "agreement": "Its first level, at 9.45 eV, is 3% below ωB97M-V's vertical ionisation energy without its spin–orbit shift. Its peak is 19% above that on Hartree–Fock's levels, and its rate at kT = 3 eV is 66% above theirs."}, "in_ωB97M-V": {"dipole_moment_D": 0.16, "mean_polarisability_Å³": 10.5}, "atoms_in_ωB97X-D3(BJ)_Å": "Ir 0.000 0.000 0.000; H -0.389 0.656 -1.335; Cl -1.933 0.331 0.960; Cl 2.027 -0.484 -0.652", "run_times": ["ωB97X-D3(BJ) relaxations of a neutral species, with its vibrations, and its single points in four functionals and with spin–orbit coupling, and its ions at that structure, its Hartree–Fock orbitals and its dipole in small fields, in PySCF (4 atoms): 715 s on 4 vCPUs (AMD EPYC).", "ωB97X-D3(BJ) single points of a neutral and its cation, with the neutral's Hartree–Fock orbitals and G0W0 levels, in PySCF (4 atoms): 76 s on 4 vCPUs (AMD EPYC)."]}